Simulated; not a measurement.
{"formula": "Si2Te", "space_group": "Cmcm", "property": "band gap", "method": {"name": "HSE06, without phonons or spin–orbit coupling, but for the values that name the coupling", "program": "dft", "known_error": "In our tests HSE06 closed several narrow gaps, of up to 0.3 eV, and an optical one of 0.75 eV. A zero can also be false where the real crystal has a lower symmetry."}, "notes": ["The calculation keeps the crystal's symmetry, so it could miss a gap that needs orbitals or charges to order, or atoms to pair.", "The change that spin–orbit coupling makes to the gap is from HSE06 made self-consistent with it.", "A gap that the coupling opens usually lies between inverted bands."], "values": {"band_gap_eV": 0.0, "band_gap_with_spin_orbit_eV": 0.05}, "structure": {"cell": {"a": 3.975, "b": 20.417, "c": 3.83}, "sites": [["Si", "4c", 0, 0.0336, 0.25], ["Si", "4c", 0, 0.5973, 0.25], ["Te", "4c", 0, 0.322, 0.25]], "relaxed_in": "r²SCAN+rVV10", "starting_structure": "a calculated one from the Alexandria database"}, "ground_state": {"method": "r²SCAN+rVV10", "program": "dft", "energy_above_hull_meV_per_atom": 54, "band_gap_eV": 0.0, "band_gap_with_spin_orbit_eV": 0.0, "magnetic_order": "none"}, "notes_on_the_results": {"notes": ["The bands touch, cross or nearly do, so any gap is under 0.05 eV.", "The band edges aren't followed once the gap has closed, so how far the bands overlap or have crossed is unknown."]}, "run_times": {"this_property": ["HSE06 single point with band energies (6 atoms, 100 k-points, bands at 6 k-points): 37 s on 16 vCPUs (AMD EPYC).", "HSE06+SOC single point with band energies, 5 runs (6 atoms, 100 k-points): from 3.7 min (bands at 4 k-points) to 6.6 min (bands at 7 k-points) on 16 vCPUs (AMD EPYC), summing to 22 min.", "Together these used 6.2 vCPU-hours."]}}